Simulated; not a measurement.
{"formula": "CuInP2S6", "space_group": "Cc", "property": "effective masses", "method": {"name": "r²SCAN+rVV10 without spin–orbit coupling or phonons, as the bare bands' conductivity masses, averaged over each edge's carriers at 300 K", "program": "The DFT code and BoltzTraP2 26.3.1", "known_error": "In our tests against HSE06 with spin–orbit coupling, r²SCAN's mean masses were 8% off for the electrons of 12 semiconductors and 13% off for the holes of nine, which were mostly too light."}, "notes": ["The layers lie in the ab plane.", "A carrier's mass is the harmonic mean over directions.", "The distance to the next band is the least at one k-point, among the states within 0.1 eV of the edge.", "Spin–orbit coupling on its heavy atoms can change the masses markedly.", "The remaining notes are on the crystal's structure and ground state.", "r²SCAN+rVV10 puts Cu's and Ag's filled d levels too high, so such a compound's gap is typically 0.6 to 1.1 eV too narrow, and can close."], "structure": {"cell": {"a": 6.092, "b": 10.552, "c": 13.259, "beta": 98.86}, "sites": [["Cu", "4a", 0, 0.0852, 0], ["In", "4a", 0.0405, 0.2483, 0.6358], ["P", "4a", 0.0101, 0.418, 0.0356], ["P", "4a", 0.0626, 0.4172, 0.206], ["S", "4a", 0.1343, 0.4137, 0.4914], ["S", "4a", 0.1741, 0.0971, 0.4891], ["S", "4a", 0.1786, 0.2659, 0.9888], ["S", "4a", 0.396, 0.4245, 0.2485], ["S", "4a", 0.4016, 0.073, 0.2442], ["S", "4a", 0.4282, 0.2469, 0.7451]], "relaxed_in": "r²SCAN+rVV10", "starting_structure": "a calculated one from the Open Quantum Materials Database"}, "values": {"electron_mass_mₑ": 0.36, "electron_masses_by_direction_mₑ": {"at 10° from a": 0.26, "along b": 0.29, "at 10° from the normal to the ab plane": 0.88}, "electron_mass_within_layers_mₑ": 0.28, "electron_density_of_states_mass_mₑ": 0.38, "effective_density_of_conduction_states_at_300_K_per_cm3": 6e+18, "conduction_bottom_at": "Γ", "distance_to_the_next_conduction_band_eV": 0.24, "hole_mass_mₑ": 1.1, "hole_masses_by_direction_mₑ": {"along a": 0.69, "along b": 0.77, "normal to the ab plane": 33}, "hole_mass_within_layers_mₑ": 0.73, "hole_density_of_states_mass_mₑ": 3.5, "effective_density_of_valence_states_at_300_K_per_cm3": 1.6e+20, "valence_top_at": "Γ", "distance_to_the_next_valence_band_eV": 0.0}, "ground_state": {"method": "r²SCAN+rVV10", "program": "dft", "energy_above_hull_meV_per_atom": 1, "magnetic_order": "none"}, "notes_on_the_results": {"notes": ["Two bands meet at the valence top."]}, "run_times": {"this_property": ["r²SCAN+rVV10 single point with band energies, 6 runs (20 atoms, 32 k-points): from 14 s (bands at 44 k-points) to 59 s (bands at 320 k-points) on 16 vCPUs (AMD EPYC), summing to 4.6 min.", "r²SCAN+rVV10 single point with band energies (20 atoms, 32 k-points, bands at 1 k-point): 18 s on 4 vCPUs (AMD EPYC).", "BoltzTraP2, band interpolation and Boltzmann transport (20 atoms, 6 bands, 780 irreducible k-points): 30 s on 4 vCPUs (AMD EPYC).", "Together these used 77 vCPU-minutes."]}}